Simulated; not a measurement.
{"formula": "CrSbS", "space_group": "P2_13", "property": "refractive index and optical absorption", "method": {"name": "r²SCAN by independent particles, moved to HSE06's gap, without excitons, local fields, phonons or spin–orbit coupling", "program": "dft", "known_error": "We have no test on magnets, and in our tests on 54 other crystals with direct gaps over 1.2 eV, it missed the refractive index measured below the gap by 3% on average."}, "notes": ["In a magnet one shift for all transitions is crude, and those within an ion's own shell, which colour many such crystals, are missing. If p, d or f levels of Sb form a band edge, spin–orbit coupling mixes them, which can brighten a weak or forbidden transition, though not one that parity forbids.", "HSE06 can open a false gap in a magnetic chalcogenide, pnictide or intermetallic compound of V, Cr, Fe, Co or Ni that is really a metal, or make a real gap far too wide: in one of our tests three times the measured one.", "The onsets share the error of HSE06's gap. In our tests on 44 magnetic insulators of 3d metals, HSE06 missed the measured gap, mostly an edge of absorption, by 0.7 eV on average, and was usually too wide.", "Coordinates of k are in the reciprocal axes of the conventional cell.", "The remaining notes are on the crystal's structure and ground state.", "r²SCAN can choose the wrong magnetic order, or give one to a crystal that really has none."], "caution": "Some of these results are doubtful; see the notes after them.", "values": {"refractive_index_at_long_wavelengths": 3.74, "electronic_permittivity": 14.0, "refractive_index_at_589_nm": 5.47, "abbe_number": null, "onset_of_direct_absorption_at_1_per_μm_eV": 1.7, "onset_above_band_gap_eV": 0.57, "onset_of_direct_absorption_at_10_per_μm_eV": 1.95, "direct_absorption_at_589_nm_per_μm": 34, "efficiency_of_an_ideal_solar_cell_0.5_μm_thick_by_direct_absorption_percent": 16.7}, "structure": {"cell": {"a": 6.223}, "sites": [["Cr", "4a", 0.0225, 0.0225, 0.0225], ["Sb", "4a", 0.3796, 0.3796, 0.3796], ["S", "4a", 0.6128, 0.6128, 0.6128]], "relaxed_in": "r²SCAN", "starting_structure": "a calculated one from the Alexandria database"}, "ground_state": {"method": "r²SCAN", "program": "dft", "energy_above_hull_meV_per_atom": 143, "magnetic_order": "ferromagnetic"}, "notes_on_the_results": {"notes": ["Every transition is moved up by 0.42 eV, which makes the least direct gap 1.70 eV, as in HSE06. The band gap in HSE06 is 1.12 eV, and without a phonon or the flip of a spin nothing is absorbed between the two.", "The transition across r²SCAN's least direct gap, at a point near k = (0.32, 0, 0.28), is weak: its Kane energy 2|p|²/m is 0.22 eV, as a mean over polarisations. The first transition at that point whose mean Kane energy is 1 eV or more lies 0.47 eV higher.", "Up to 9 eV, the mean ε₂, smoothed by 0.1 eV, has peaks of 20 at 2.9 eV, 13 at 5.0 eV and 7.3 at 7.4 eV.", "Light of 589 nm lies above the direct gap, so the index there is the real part of a complex one, which we haven't tested and which can change fast with the wavelength. The index doesn't rise from 656 nm to 486, where it is 5.09 and 3.97, so it has no Abbe number.", "Sunlight (AM1.5G) offers 43.7 mA/cm² above the band gap of 1.12 eV, of which a film 500 nm thick on a mirror, with no reflection at its front, absorbs 22.4 by direct transitions. With only the radiative loss of a perfect absorber with that gap, a film's efficiency would be 16.7%.", "The remaining notes are on the crystal's structure and ground state.", "Without a U, the gap in r²SCAN of a compound with moments on an open d shell can be several times too narrow."]}, "run_times": {"this_property": ["HSE06 single point with band energies, 2 runs (12 atoms, 32 k-points, bands at 4 k-points, spin-polarised): 49 to 53 s each on 16 vCPUs (AMD EPYC).", "PBEsol+U single point, 6 runs (12 atoms, 3×3×3 k-mesh, spin-polarised): 7 to 18 s each on 4 vCPUs (AMD EPYC), summing to 81 s.", "PBEsol+U search for the lowest filling of the orbitals (12 atoms, 3×3×3 k-mesh, spin-polarised, light settings): 2.5 min on 4 vCPUs (AMD EPYC).", "r²SCAN single point with independent-particle optics (12 atoms, 256 k-points, 143 bands, k·p interpolation between the k-points, spin-polarised): 1.7 min on 4 vCPUs (AMD EPYC).", "r²SCAN single point with independent-particle optics (12 atoms, 256 k-points, 1 k-point for the optics, 38 empty bands, spin-polarised): 78 s on 4 vCPUs (AMD EPYC).", "Together these used 55 vCPU-minutes."]}}